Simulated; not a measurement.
{"formula": "TiNbRh2", "space_group": "P4/mmm", "property": "optical response and colour of a metal", "method": {"name": "r²SCAN", "program": "dft", "known_error": "In our tests on 21 metals, its reflectance near 633 nm missed the measured one by 4 percentage points in the median, but by 19 to 28 in copper, TiN and AuAl₂, and in an earlier test by 38 in VN."}, "notes": ["The spectrum is that of independent particles, without local fields or spin–orbit coupling. The free electrons' damping isn't calculated, but taken as 0.1 eV. The transitions between bands are smeared by 0.1 eV, and their lifetimes, which would smooth peaks and dips, are left out.", "A reflectance is a flat surface's at normal incidence, and the colour is that of its mirror reflection in daylight. They and ε are means over polarisations. The film is free-standing and has that mean ε, and the sunlight is AM1.5G. The sphere is far smaller than the wavelength, and a value for a range is a mean over photon energy. The dip is the lowest clear local minimum from 390 to 750 nm, and its place is only rough.", "The lowest plasmon is taken as the first energy at which ε₁ rises through zero with an ε₂ under 2, or under 5 if that zero is sharp. The strongest peak of energy loss can lie far higher. Over 8 eV ε₁ often grazes zero, so the plasmon can be many eV wide, and another zero could have counted. Its energy hasn't been tested against measurement."], "values": {"unscreened_plasma_energy_of_free_electrons_eV": 4.6, "least_unscreened_plasma_energy_over_polarisations_eV": 3.2, "polarisation_of_plasmon_and_onset": "across c", "lowest_plasmon_eV": 9.76, "interband_onset_eV": null, "reflectance_percent": {"450 nm": 52, "550 nm": 56, "633 nm": 60, "650 nm": 61}, "permittivity_at_633_nm": {"ε1": -1.8, "ε2": 30}, "dip_in_reflectance": {"wavelength_nm": 440, "reflectance_percent": 52}, "interband_ε2": {"0.5 eV": 43, "0.75 eV": 43, "1 eV": 48, "1.25 eV": 52, "1.5 eV": 39, "2 eV": 28, "3 eV": 23, "5 eV": 14}, "plasmonic_quality_−ε1/ε2_at_633_nm": 0.06, "colour_CIELAB": {"L*": 80, "a*": 2, "b*": 4, "C*": 5}, "sunlight_absorbed_by_an_opaque_piece_percent": 38, "daylight_through_a_10_nm_film_percent": 17, "width_of_hyperbolic_range_eV": 0.0, "absorption_of_a_small_sphere_in_water_um2_per_um3": {"400 to 700 nm": 10, "700 to 1350 nm": 3.3}, "mean_interband_ε2_from_800_to_2500_nm": 46}, "structure": {"cell": {"a": 2.924, "c": 7.11}, "sites": [["Ti", "1a", 0, 0, 0], ["Nb", "1b", 0, 0, 0.5], ["Rh", "2h", 0.5, 0.5, 0.2208]], "relaxed_in": "r²SCAN", "starting_structure": "a calculated one from the Open Quantum Materials Database"}, "ground_state": {"method": "r²SCAN", "program": "dft", "energy_above_hull_meV_per_atom": 0, "magnetic_order": "none"}, "notes_on_the_results": {"notes": ["The free electrons' plasma energy is 4.60 eV (5.2 across c and 3.2 along c). The plasmon is given for light polarised across c, where the crystal conducts best. That polarisation's ε₁ first rises through zero at 0.78 eV, but with an ε₂ of 40 that is too damped to count as a plasmon. The lowest zero that is sharp, or has little loss, is the plasmon at 9.76 eV.", "Up to 8 eV, the mean ε₂ of the transitions between bands has a local peak of 53 at 1.2 eV. For light polarised across c, the ε₂ of the transitions between bands is already over 1 at 0.3 eV, the lowest energy that is looked at, so no onset is given. A clear window, in which it stays under 1 just above the plasmon, is looked for only where the plasmon lies under 5 eV.", "At 633 nm, depending on the polarisation, it reflects 63% across c and 56% along c, a contrast of 7 points.", "The absorption of a small sphere of it in water has no strong, clear peak between 0.5 and 5 eV, but rises to 33 μm² per μm³ by 5 eV. The sphere's plasmon needs ε₁ near −3.5 and a small ε₂.", "From 3.07 eV to 4.05 eV, ε₁ is negative for one polarisation and positive for another, and that is the widest of several such stretches. But to count as hyperbolic it has to be larger in size than ε₂ in both, and no such range is 0.05 eV wide. Within that stretch it comes nearest at 3.40 eV, where ε is −4.9 + 20i across c and 7.4 + 23i along c."]}, "run_times": {"this_property": ["r²SCAN single point with independent-particle optics (4 atoms, 968 k-points, 40 empty bands, k·p interpolation between the k-points): 7.0 min on 4 vCPUs (AMD EPYC)."]}}